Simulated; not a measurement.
{"formula": "Fe2Ni", "space_group": "C2/m", "property": "relaxed structure and formation energy", "method": {"name": "r²SCAN", "program": "dft", "known_error": "On magnetic metals in our tests, it missed measured formation enthalpies by 0.08 eV per atom and volumes by 2% on average. Its competing phases and elements may have used one too. Put on one zero, their energies agreed within 0.13 meV per atom in nine of ten, but about one magnetic run in fifty ended in another state."}, "notes": ["A learned potential took the relaxation's first steps, and DFT finished it. No distortion of lower symmetry was looked for, except any that an order of spins or orbitals brings, so the crystal may be unstable against one.", "The hull is built from a list of measured and predicted phases of these elements, in the same method. Most of those were relaxed by a learned potential and then loosely by DFT, which in a few left the potential's cell as it was.", "In our tests the cohesive energies of 22 transition metals missed by 0.4 eV per atom on average, and a compound carries its elements' errors in proportion.", "The states at the Fermi level are averaged over about 0.1 eV.", "A label such as Fe1 counts that element's sites, in the structure's order.", "The formation energy is relative to ferromagnetic bcc Fe and ferromagnetic fcc Ni.", "r²SCAN puts the magnetic metals Cr, Fe and Co too low in energy beside many of their compounds, so one that has been made can seem unstable, most of all where that element is among its competing phases. In our tests, the formation energies of CoSb, Co₂P, Zr₂Co, HfCo₂, FeGe, FeSi and Cr₃Si lay about 0.1 to 0.2 eV per atom above measured ones, but those of Pt's alloys with Cr or Fe (CrPt₃, FePt, FePt₃ and Fe₃Pt) lay about as far below.", "r²SCAN can give a metal moments that are too large, or that the real one lacks, and can choose the wrong order."], "caution": "Some of these results are doubtful; see the notes after them.", "structure": {"cell": {"a": 8.916, "b": 2.885, "c": 5.646, "beta": 108.36}, "sites": [["Fe", "2a", 0, 0, 0], ["Fe", "2c", 0, 0, 0.5], ["Fe", "4i", 0.3322, 0, 0.1691], ["Ni", "4i", 0.3378, 0, 0.6717]], "relaxed_in": "r²SCAN", "before_relaxation": {"source": "a calculated one from the Alexandria database", "space_group": "C2/m", "cell": {"a": 8.101, "b": 3.558, "c": 5.092, "beta": 109.49}, "sites": [["Fe", "2a", 0, 0, 0], ["Fe", "2c", 0, 0, 0.5], ["Fe", "4i", 0.3311, 0, 0.1714], ["Ni", "4i", 0.3335, 0, 0.6656]]}}, "values": {"formation_energy_eV_per_atom": -0.032, "energy_above_hull_meV_per_atom": 47, "cohesive_energy_eV_per_atom": 4.69, "band_gap_eV": 0.0, "states_at_fermi_level_per_eV_per_atom": 0.81, "unenhanced_sommerfeld_coefficient_mJ_per_K2_per_mol_of_atoms": 1.9, "density_g_per_cm3": 8.21, "volume_Å3_per_atom": 11.49, "magnetic_order": "ferromagnetic", "kind_of_order_is_decided_in_this_method": true, "net_moment_μB_per_formula_unit": 6.41, "dimensions_of_bonding": 3, "is_polar": false, "nearest_neighbours_Å": {"Fe–Ni": 2.43}, "neighbours": {"Fe1": "4 Ni at 2.43 Å and 10 Fe (4 at 2.48 and 6 at 2.81 to 2.88 Å)", "Fe2": "6 Ni (4 at 2.45 and 2 at 2.86 Å) and 8 Fe (4 at 2.46, 2 at 2.82 and 2 at 2.88 Å)", "Fe3": "5 Ni (2 at 2.46, 1 at 2.79 and 2 at 2.82 Å) and 9 Fe (6 at 2.46 to 2.48 and 3 at 2.81 to 2.88 Å)", "Ni": "10 Fe (6 at 2.43 to 2.46 and 4 at 2.79 to 2.86 Å) and 4 Ni (2 at 2.53 and 2 at 2.88 Å)"}, "lowest_mixture_of_other_formulas": [{"formula": "FeNi", "space_group": "P4/mmm", "share_of_atoms": 0.571, "formation_energy_eV_per_atom": -0.105, "structure_is_from": "the Materials Project"}, {"formula": "Fe8Ni", "space_group": "I4/mmm", "share_of_atoms": 0.429, "formation_energy_eV_per_atom": -0.044, "structure_is_from": "Alexandria"}], "energy_above_that_mixture_meV_per_atom": 47}, "notes_on_the_results": {"notes": ["The crystal's relaxation moved far from the starting structure.", "Another structure of this formula, one from Alexandria in space group Cmcm, lies 10 meV per atom below the crystal. That structure has a formation energy of −0.042 eV per atom and 11.6 Å³ per atom, and is listed with 6 atoms in its primitive cell. On its own mesh of k-points, that structure's gap is zero in r²SCAN."]}, "run_times": {"relaxation_and_ground_state": ["The learned potential PET-OMat, first guess at the structure, which DFT may not use (6 atoms): 9 s on 4 vCPUs (AMD EPYC).", "r²SCAN single point, 6 runs (6 atoms): from 8 s (135 k-points, spin-polarised) to 33 s (672 k-points, spin-polarised, light settings) on 4 vCPUs (AMD EPYC), summing to 1.9 min.", "r²SCAN single point, 18 runs (spin-polarised): from 6 s (6 atoms, 784 k-points, light settings) to 34 s (12 atoms, 756 k-points) on 16 vCPUs (AMD EPYC), summing to 4.9 min.", "r²SCAN relaxation, 5 runs (spin-polarised): from 17 s (6 atoms, 525 k-points, 10 steps) to 54 s (12 atoms, 400 k-points, 7 steps) on 16 vCPUs (AMD EPYC), summing to 3.0 min.", "r²SCAN single point (6 atoms, 784 k-points, spin-polarised, light settings): 22 s on 16 vCPUs (AMD EPYC).", "r²SCAN single point with band energies, 2 runs (6 atoms, 1,600 k-points, spin-polarised): 26 s (bands at 435 k-points) and 32 s (bands at 434 k-points) on 16 vCPUs (AMD EPYC).", "Together these used 2.6 vCPU-hours."]}}